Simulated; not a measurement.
{"formula": "Pb2(HF2)(PF6)F2", "space_group": "P-1", "property": "spin–orbit splittings at the band edges", "method": {"name": "r²SCAN with spin–orbit coupling", "program": "dft", "known_error": "In our tests on 11 semiconductors with no atom heavier than tellurium, r²SCAN's split-off energies were typically 5% under the measured ones (in Carrier and Wei, arXiv:cond-mat/0403409), while its gaps are usually too narrow, and its spin splittings have had only one test against measurement (Sakano et al., arXiv:1205.3005)."}, "notes": ["The bands, and so the gap, were made self-consistent with spin–orbit coupling, with no atom moved.", "The crystal has an inversion, which with time reversal keeps every level twofold, so no band's spins are split.", "The ground state's gap with the coupling is from another run, whose band edges were sought in another way.", "Coordinates of k are in the reciprocal axes of the conventional cell.", "The remaining notes are on the crystal's structure and ground state.", "Without spin–orbit coupling, the gap in r²SCAN+rVV10 of a halide of Tl or Pb is typically about 10% too narrow.", "With spin–orbit coupling a gap in r²SCAN+rVV10 is usually too narrow, so it needn't be nearer the real one than the gap without."], "structure": {"cell": {"a": 4.527, "b": 4.704, "c": 8.717, "alpha": 86.41, "beta": 76.56, "gamma": 81.91}, "sites": [["Pb", "2i", 0.3289, 0.5304, 0.3093], ["P", "1a", 0, 0, 0], ["H", "1f", 0.5, 0, 0.5], ["F", "2i", 0.073, 0.1007, 0.1599], ["F", "2i", 0.1565, 0.2634, 0.9011], ["F", "2i", 0.2126, 0.5209, 0.5842], ["F", "2i", 0.3253, 0.797, 0.963], ["F", "2i", 0.392, 0.0253, 0.3936]], "relaxed_in": "r²SCAN+rVV10", "starting_structure": "a calculated one from the Materials Project"}, "values": {"r²SCAN_gap_without_the_coupling_eV": 6.11, "r²SCAN_gap_with_the_coupling_eV": 5.42, "valence_top_at": "zone-boundary point k = (0, 0.5, 0)", "conduction_bottom_at": "near k = (0.35, −0.38, 0.14)", "valence_spin_splitting_meV": 0, "valence_spin_splitting_coefficient_α_eV_Å": 0, "conduction_spin_splitting_meV": 0, "conduction_spin_splitting_coefficient_α_eV_Å": 0}, "ground_state": {"method": "r²SCAN+rVV10", "program": "dft", "energy_above_hull_meV_per_atom": 0, "magnetic_order": "none"}, "notes_on_the_results": {"notes": ["Without the coupling, neither edge is a threefold level that lies clear of the other bands, so no split-off energy is given."]}, "run_times": {"this_property": ["r²SCAN single point (14 atoms, 60 k-points): 8 s on 4 vCPUs (AMD EPYC).", "r²SCAN single point (14 atoms, 240 k-points): 10 s on 16 vCPUs (AMD EPYC).", "r²SCAN single point with band energies (14 atoms, 60 k-points, bands at 209 k-points): 11 s on 16 vCPUs (AMD EPYC).", "r²SCAN single point with band energies, 2 runs (14 atoms, 60 k-points): 12 s (bands at 15 k-points) and 13 s (bands at 39 k-points) on 4 vCPUs (AMD EPYC).", "r²SCAN+SOC single point with band energies (14 atoms, 60 k-points, with a search for the band edges over many further k-points): 14 s on 16 vCPUs (AMD EPYC).", "Together these used 12 vCPU-minutes."]}}